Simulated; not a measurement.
{"formula": "Al4Sb3As", "space_group": "P-43m", "property": "a dopant's or impurity's charge states, levels and formation energy", "of": {"defect": "interstitial Cu"}, "series": ["Guests between the atoms in Al4Sb3As (P-43m)", "Cu between the atoms in different crystals"], "results": {"r²SCAN+rVV10": {"method": {"name": "r²SCAN+rVV10 supercell at one k-point, searched from several starting structures in PBEsol, with more supplied afterwards, corrected for its size, and set against HSE06's band edges, with the energies of the states that are stable or nearly so from a larger supercell of 96 atoms at four k-points", "program": "VASP 6.6.1 for the supercells and the alignment of the band edges, and our DFT code for the host's permittivities, gap in HSE06 and competing phases, with our own scripts for the search, the relaxations and the size correction", "known_error": "As it's run here, against 10 measured levels of interstitials (all in Si or Ge), this method was 0.08 eV off on average, or 7% of the gap (18% at worst), where guessing mid-gap is 27% off. Any that it didn't find in the gap (2) count as at its edge. That passed our mark. The tests of the method as it's run here weren't blind: the calculation, and our rules for which values count, were refined after results on those cases had been seen, though nothing was fitted to them. Formation energies were checked only for 8 interstitial 3d metals in Si, and were 0.43 eV (16%) from measured ones on average, and mostly too low.", "formation_energies": "They are VASP's, all raised by 0.01 eV, which is our DFT code's difference from it on single points at a charge of +1, each with its own elements. That is because VASP's PAW files here are lighter."}, "values": {"host_band_gap_in_HSE06_eV": 1.42, "stable_charges": [1, -1], "further_charges_may_be_stable": true, "transition_levels": [{"charges": "+1/-1", "above_valence_band_eV": 1.29, "below_conduction_band_eV": 0.14}], "formation_energy_with_fermi_level_at_valence_band_top_eV": {"+2": 1.38, "+1": 0.56, "0": 1.86, "-1": 3.14}, "formation_energy_with_fermi_level_in_mid_gap_eV": 1.27, "growth_for_these_energies": {"favours_the_defect": "most", "chemical_potentials_from_elements_at_0_K_eV": {"Cu": -0.11}, "in_equilibrium_with": ["the phases into which the crystal would decompose, in its place", "elemental Sb", "solid Cu₉Al₄ from the Materials Project", "solid AlSb from the Materials Project"]}}, "bader_charges": {"method": "Bader's partition of r²SCAN+rVV10's density in our DFT code, on VASP's structures and spins, in units of e. They are usually much smaller than formal charges.", "by_the_cell's_charge": {"+1": {"guest": -0.09, "nearest_neighbours": [{"element": "Al", "count": 3, "mean_charge": 1.9, "in_the_perfect_crystal": 1.91}, {"element": "Sb", "count": 3, "mean_charge": -1.67, "in_the_perfect_crystal": -1.87}]}, "−1": {"guest": -0.11, "nearest_neighbours": [{"element": "Al", "count": 1, "mean_charge": 0.9, "in_the_perfect_crystal": 1.91}, {"element": "Sb", "count": 3, "mean_charge": -1.65, "in_the_perfect_crystal": -1.87}, {"element": "As", "count": 1, "mean_charge": -1.8, "in_the_perfect_crystal": -2.03}]}}}, "second_code": {"method": "Our DFT code repeated the stable states in r²SCAN+rVV10 as single points on VASP's structures and spins, with its own PAW files and its own energies of the elements. It then searched each for a lower electronic state, with the spin free and the atoms held. The structures, the band edges, any change in a larger supercell and any hydrogen-like estimate are taken from the first calculation, so those aren't checked.", "levels_above_valence_band": {"(+1/−1)": {"VASP_eV": 1.29, "dft_eV": 1.31, "difference_as_percent_of_the_gap": 1.4}}, "formation_energy_from_the_elements_in_mid_gap": {"VASP_eV": 1.15, "dft_eV": 1.16, "difference_as_percent": 0.5}, "search_by_charge": {"+1": "It found no state more than 0.05 eV lower.", "−1": "It found no state more than 0.05 eV lower."}}, "g0w0": {"method": "Our DFT code ran G₀W₀ from r²SCAN, without spin–orbit coupling, on the host's own cell, with a k-mesh of 4×4×4, and on the defect's closed shells, with the supercell's 48 sites and one k-point. A closed shell's quasiparticle gives the level with the atoms held, and our own code corrects that for the cell's size, taking its charge as a point. VASP's energy of the relaxation that follows is added where an electron leaves, and subtracted where one arrives. A level that takes several electrons at once is the mean of its steps. These levels weren't converged in the cell's size or checked against measurements, and a d or f level can depend strongly on the functional from which G₀W₀ starts.", "host's_gap_eV": 1.66, "levels": {"(+1/−1)": {"r²SCAN+rVV10's_level_as_percent_of_HSE06's_gap": 91, "G₀W₀'s_level_above_its_valence_band_eV": 1.39, "as_percent_of_its_gap": 84, "steps": [{"from_charge": 1, "to_charge": 0, "G₀W₀'s_level_with_the_atoms_held_eV": 1.58, "r²SCAN+rVV10's_relaxation_energy_eV": 0.13}, {"from_charge": -1, "to_charge": 0, "G₀W₀'s_level_with_the_atoms_held_eV": 1.21, "r²SCAN+rVV10's_relaxation_energy_eV": 0.14, "change_in_a_larger_supercell_eV": -0.02, "doubt": "The guest has a host atom's site at a charge of −1 but not at 0, so this relaxation energy includes that rearrangement."}]}}}}, "HSE06": {"method": {"name": "HSE06 supercell at one k-point, with the atoms relaxed from where r²SCAN+rVV10 left them after a search in PBEsol, and from the structures that were supplied afterwards, and corrected for its size, with r²SCAN+rVV10's changes of energy in a larger supercell of 96 atoms at four k-points", "program": "Our DFT code, after the semilocal runs in VASP 6.6.1, with our own scripts for the search, the relaxations and the size correction", "known_error": "As it's run here, against 9 measured levels of interstitials (all in Si or Ge), this method was 0.13 eV off on average, or 12% of the gap (28% at worst), where guessing mid-gap is 26% off. Any that it didn't find in the gap (2) count as at its edge. That missed our pass mark, since it lacked over a fifth of the levels. It gave no value for 1 more. The tests of the method as it's run here weren't blind: the calculation, and our rules for which values count, were refined after results on those cases had been seen, though nothing was fitted to them."}, "values": {"host_band_gap_eV": 1.42, "stable_charges": [1, -1], "further_charges_may_be_stable": true, "transition_levels": [{"charges": "+1/-1", "above_valence_band_eV": 1.26, "below_conduction_band_eV": 0.17}]}}, "DD-RSH-CAM": {"method": {"name": "DD-RSH-CAM supercell at one k-point, with the atoms relaxed from where r²SCAN+rVV10 left them after a search in PBEsol, and from the structures that were supplied afterwards, and corrected for its size, with r²SCAN+rVV10's changes of energy in a larger supercell of 96 atoms at four k-points", "program": "Our DFT code, after the semilocal runs in VASP 6.6.1, with our own scripts for the search, the relaxations and the size correction", "known_error": "As it's run here, against 9 measured levels of interstitials (all in Si or Ge), this method was 0.23 eV off on average, or 20% of the gap (54% at worst), and mostly too high, where guessing mid-gap is 26% off. Any that it didn't find in the gap (2) count as at its edge. That missed our pass mark, since it lacked over a fifth of the levels. It gave no value for 1 more. The tests of the method as it's run here weren't blind: the calculation, and our rules for which values count, were refined after results on those cases had been seen, though nothing was fitted to them."}, "values": {"host_band_gap_eV": 1.47, "stable_charges": null, "transition_levels": [{"charges": "+1/0", "above_valence_band_eV": null, "below_conduction_band_eV": null}, {"charges": "0/-1", "above_valence_band_eV": 1.39, "below_conduction_band_eV": 0.08}]}}}, "agreement": "The functionals r²SCAN+rVV10 and HSE06 agree that this defect can turn positive (a donor level) or negative (an acceptor level), and that it is stable at a charge of +1 and −1. A level counts here however deep it is, and needn't dope the crystal. Further charges may be stable in each. The defect has no settled list of charges in DD-RSH-CAM. The one level that can be compared is (+1/−1): r²SCAN+rVV10 and HSE06 put it 91% and 89% of the way up their gaps, and differ by 2% of the gap. Levels that aren't settled in DD-RSH-CAM are left out of this comparison, and may differ more. These results aren't independent: they share the structures that were supplied, the hybrids otherwise start from r²SCAN+rVV10's structures and spins, or from each other's, and try no other charge, and r²SCAN+rVV10 takes HSE06's band edges.", "formation_energy_from_the_elements_in_mid_gap": {"about": "The guest comes from its element at 0 K, and any atom that it replaces returns to its own, so no compound limits their chemical potentials. The Fermi level is in the middle of HSE06's gap, and each method has its own lowest charge there. The elements have r²SCAN's structures and magnetic orders in each method, but for weak moments and moves worth under 0.05 eV, and any change that r²SCAN found in a larger supercell is added in each. Unless it's noted otherwise, the r²SCAN and rev-vdW-DF2 values are VASP's, shifted by our DFT code's difference from it on single points in r²SCAN. The HSE06 value comes from the same code and supercells as its levels, with no dispersion forces. The rev-vdW-DF2 value comes from single points in VASP on r²SCAN's structures and spins, at each charge within 0.5 eV of the lowest in r²SCAN. HSE06's and rev-vdW-DF2's formation energies haven't been checked against measurements.", "r²SCAN+rVV10": {"program": "VASP, shifted towards our DFT code", "charge": 1, "energy_eV": 1.16}, "HSE06": {"program": "our DFT code", "charge": 1, "energy_eV": 0.97, "by_charge_with_fermi_level_at_valence_band_top_eV": {"+1": 0.26, "−1": 2.77}}, "rev-vdW-DF2": {"program": "VASP, shifted towards our DFT code", "charge": 1, "energy_eV": 1.14}, "agreement": {"on_the_sign": "they agree", "spread_eV": 0.19, "spread_as_percent_of_the_mean_size": 17}}, "explaining_quantities": {"about": "These are for the first supercell, and the charges that came out stable, except those whose energy is only an estimate. Each functional relaxes from the last one's structure, and stops once it's predicted to gain under 8 meV more (16 in r²SCAN, after its first step), so distances may be a few hundredths of an Å off its own minimum, or still the last one's. One k-point can split bonds that should be equal, by as much as 6% for a soft centre in a narrow gap, and so a splitting of that size doesn't show a real distortion. A guest's move off its site may be false too. Orbitals are Kohn–Sham ones at the supercell's one k-point, which misses the band edges, and count from that functional's own valence-band top with no correction for the cell's charge, so they aren't transition levels. The nearest atoms needn't all be bonded.", "host_band_edges_on_r²SCAN+rVV10's_structure_with_the_mean_potentials_aligned": {"r²SCAN+rVV10": {"valence_band_top_eV": 0.0, "conduction_band_bottom_eV": 1.13}, "HSE06": {"valence_band_top_eV": -0.26, "conduction_band_bottom_eV": 1.17}}, "host_static_permittivity_in_r²SCAN_principal_values": [11.3, 11.3, 11.3], "r²SCAN+rVV10": {"moments_and_shares": "within VASP's atomic spheres", "by_charge": {"+1": {"no_atom_moved_in_this_functional": true, "nearest_atoms_Å": {"Al": [2.6, 2.61, 2.64], "Sb": [2.61, 2.62, 2.63]}, "largest_move_of_a_host_atom_Å": 0.1, "the_cell's_moment_μB": 0, "highest_filled_orbital": {"eV": -0.5, "percent_on_the_guest": 6}, "lowest_empty_orbital": {"eV": 1.28, "percent_on_the_guest": 24}}, "-1": {"no_atom_moved_in_this_functional": true, "nearest_atoms_Å": {"As": [2.38], "Al": [2.49], "Sb": [2.63, 2.63, 2.64]}, "largest_move_of_a_host_atom_Å": 2.39, "the_cell's_moment_μB": 0, "highest_filled_orbital": {"eV": 0.78, "percent_on_the_guest": 11}, "lowest_empty_orbital": {"eV": 1.66, "percent_on_the_guest": 2}}}}, "HSE06": {"moments_and_shares": "Hirshfeld's and Voronoi's, in our DFT code", "by_charge": {"+1": {"nearest_atoms_Å": {"Al": [2.61, 2.62, 2.64], "Sb": [2.62, 2.62, 2.63]}, "largest_move_of_a_host_atom_Å": 0.09, "the_cell's_moment_μB": 0, "highest_filled_orbital": {"eV": -0.55, "percent_on_the_guest": 2}, "lowest_empty_orbital": {"eV": 1.65, "percent_on_the_guest": 12}}, "-1": {"nearest_atoms_Å": {"As": [2.39], "Al": [2.5], "Sb": [2.66, 2.66, 2.66]}, "largest_move_of_a_host_atom_Å": 2.37, "the_cell's_moment_μB": 0, "highest_filled_orbital": {"eV": 0.82, "percent_on_the_guest": 5}, "lowest_empty_orbital": {"eV": 2.0, "percent_on_the_guest": 1}}}}, "DD-RSH-CAM": {"moments_and_shares": "Hirshfeld's and Voronoi's, in our DFT code", "by_charge": {"+1": {"is_settled": false, "nearest_atoms_Å": {"Al": [2.62, 2.63, 2.65], "Sb": [2.63, 2.63, 2.64]}, "largest_move_of_a_host_atom_Å": 0.09, "the_cell's_moment_μB": 0, "highest_filled_orbital": {"eV": -0.56, "percent_on_the_guest": 1}, "lowest_empty_orbital": {"eV": 1.74, "percent_on_the_guest": 11}}, "0": {"is_settled": false, "nearest_atoms_Å": {"Al": [2.74, 2.75, 2.77, 2.81], "Sb": [2.96, 2.97, 2.98, 3.03, 3.06, 3.08]}, "largest_move_of_a_host_atom_Å": 0.07, "the_cell's_moment_μB": 1, "moment_on_the_guest_μB": 0.13, "highest_filled_orbital": {"eV": 1.21, "percent_on_the_guest": 16}, "lowest_empty_orbital": {"eV": 1.71, "percent_on_the_guest": 13}}, "-1": {"is_settled": false, "nearest_atoms_Å": {"As": [2.41], "Al": [2.54], "Sb": [2.7, 2.7, 2.71]}, "largest_move_of_a_host_atom_Å": 2.36, "the_cell's_moment_μB": 0, "highest_filled_orbital": {"eV": 0.77, "percent_on_the_guest": 4}, "lowest_empty_orbital": {"eV": 2.05, "percent_on_the_guest": 1}}}}}, "structure": {"host": {"relaxed_in": "r²SCAN+rVV10", "relaxed_by": "our DFT code", "cell": {"a": 6.035}, "sites": [["Al", "4e", 0.2401, 0.2401, 0.2401], ["Sb", "3c", 0, 0.5, 0.5], ["As", "1a", 0, 0, 0]], "starting_structure": "an ordered model of a disordered alloy, made by putting other elements into a structure from the Materials Project or the Crystallography Open Database and relaxing it with the learned potential PET-OMat"}, "defect_in_r²SCAN+rVV10": {"supercell_vectors_Å": [[-6.035, -6.035, 6.035], [-6.035, 6.035, 6.035], [-6.035, 0.0, -12.07]], "the_16_nearest_atoms_from_the_guest_by_charge_Å": {"+1": [["Al", 0.96, 2.22, -0.95], ["Al", -2.23, -0.97, -0.96], ["Sb", -0.63, 0.62, -2.46], ["Sb", -0.62, -2.46, 0.64], ["Sb", 2.47, 0.62, 0.64], ["Al", 0.98, -0.97, 2.25], ["Sb", -0.62, 3.63, 0.63], ["Sb", -3.64, 0.61, 0.63], ["Sb", -0.61, 0.61, 3.65], ["Al", -2.18, 2.17, 2.19], ["Al", 0.99, -0.98, -3.86], ["Al", 0.98, -3.87, -0.97], ["Al", 3.87, -0.98, -0.97], ["As", 2.41, -2.41, -2.4], ["Al", -2.25, 2.25, -3.82], ["As", 2.39, 3.67, -2.38]], "-1": [["As", -1.37, 1.38, 1.38], ["Al", 1.44, -1.45, -1.43], ["Sb", -1.38, -1.58, -1.59], ["Sb", 1.59, -1.57, 1.39], ["Sb", 1.59, 1.38, -1.59], ["Al", -2.81, -0.01, 2.82], ["Al", -2.83, 2.83, 0.01], ["Al", -0.01, 2.82, 2.84], ["Al", 0.06, -3.17, 2.81], ["Al", -2.82, -3.17, -0.07], ["Al", 0.05, 2.83, -3.19], ["Al", 3.19, 2.83, -0.06], ["Al", -2.83, -0.05, -3.19], ["Al", 3.2, -0.06, 2.84], ["Al", -0.04, -3.23, -3.22], ["Al", 3.21, -3.24, 0.04]]}}}, "notes": {"on all the methods": ["Charges from +3 to −1 were calculated, in a supercell of 48 atoms whose images lie 10.5 Å apart. There, at one mean-value k-point, away from Γ, VASP relaxed 108 defect structures with PBEsol, and then, with r²SCAN+rVV10, the best at each charge that the defect held. A relaxation stops, often at its first step in the second functional, once it is predicted to gain under 4 meV more in the first or 8 meV in the second (16 after its first step), and that gain is counted. One that runs out of steps may have up to 50 meV left. The size correction (after Kumagai and Oba) uses a static permittivity of 11.3. Of the structures in PBEsol, 72 began from random places, at charges of +1, 0 and −1. An earlier best structure at each such charge was also relaxed further in PBEsol, towards a tolerance of 0.2 meV. Where PBEsol left other forms near the best there, the lowest few were relaxed in r²SCAN+rVV10 too. Last, seven in PBEsol began from the best structure of a nearby charge. That stage found no clearly lower state that is counted. Since the first supercell's size can decide between close structures, one more of them, at a charge of 0, was relaxed in r²SCAN+rVV10 in a larger one too. No clearly lower state came of that. After all that, one more structure was supplied, since other runs of ours suggested a lower state or a further stable charge. At −1 there was one that we had reached by relaxations, at this charge or others, from a starting structure with the guest in a host atom's place and that atom beside it. That one was relaxed in r²SCAN+rVV10 in the first supercell and, if it was sound there, in the larger one, which decides. That lowered r²SCAN+rVV10's own state by 0.28 eV at −1. Each form that we had reached so was also tried in PBEsol at any nearby charge where it seemed promising, and only the best were supplied.", "But for what was supplied, only its likeliest places and some random ones were calculated, so a lower one may have been missed.", "A guest that takes a host atom's site, and leaves that atom between the others, can count as this defect too, but the search often misses such forms. The values aren't compared with those of the two as separate defects, which may cost less.", "At a charge of −1 it has in effect taken one Al's site in the first supercell, so the atom without a site is the host's.", "Only the nearest neighbours are listed, so longer bonds may be left out.", "Every value leaves out spin–orbit coupling, which in r²SCAN+rVV10 narrows the host's gap by 0.18 eV (16%).", "The host was relaxed with its symmetry kept. On a coarser k-mesh that both codes took, VASP's gap with the supercell's PAW files differs from our DFT code's in HSE06 by +0.018 eV (+1.3%), and in DD-RSH-CAM by +0.088 eV (+6.0%). The conduction-band bottom is set by our DFT code's gap, so depths below it from VASP's cells would change by as much against VASP's own.", "DD-RSH-CAM's share of exact exchange comes from the electronic permittivity in r²SCAN, and wasn't made self-consistent. Fitted to the screening in the random-phase approximation on r²SCAN's bands, its inverse range is 1.16 Å⁻¹.", "The search can still miss a lower structure. In 91 settled defects of a random sample, twelve further random starting structures at each charge that they held lowered the least energy at some Fermi level by over 0.1 eV in 11, in r²SCAN's first supercell. The median of those falls was 0.4 eV (17% of the gap), and the largest 1.9 eV. Counting unstable charges too, 27 of 424 states fell by over 0.1 eV. This record's search had one more round than was tested there, and how often that still misses a structure wasn't measured.", "To scale any error here, 0.1 eV is 7% of this crystal's gap in HSE06. The tests and other runs of ours that the methods' notes cite mostly used earlier builds of the programs."], "on r²SCAN+rVV10": ["Aligned by the mean electrostatic potential, HSE06's valence-band top lies 0.26 eV below r²SCAN+rVV10's, and its conduction-band bottom 0.04 eV above r²SCAN+rVV10's, whose gap is 1.13 eV with the supercell's settings. Unless it is said below, a deep level stays put while those edges move, so its depth changes by that edge's shift.", "With r²SCAN+rVV10, VASP also relaxed the states that are stable or nearly so in a larger supercell, of 96 atoms whose images lie 14.8 Å apart, and corrected them likewise. That changed their energies by −0.02 eV at +1, −0.02 eV at 0 and −0.04 eV at −1. In that cell they and the perfect crystal were last relaxed with four k-points in place of one, which by itself changed their energies by up to 0.09 eV. The results include those changes, while the structures are the first cell's. Any other charge takes the change of the nearest one that was repeated. Counting from the valence-band top, the first cell alone gave (+1/−1) at 1.30 eV.", "The level (+1/−1) takes more than one electron at once, but there the charge 0 lies 0.01 eV higher, so near that a negative U isn't shown.", "At a charge of +1, it has 3 Al at 2.60 to 2.64 Å and 3 Sb at 2.62 Å. At a charge of −1, it has 1 As at 2.38 Å, 1 Al at 2.49 Å and 3 Sb at 2.63 Å, and one Al atom has moved 2.4 Å away from it.", "These energies put the crystal 26 meV per atom above its competing phases of other formulas, which is within the functional's error, so it is taken as level with them, which narrows the chemical potentials' range or fixes them. From its element at 0 K, whatever else that would form, it costs 0.11 eV less.", "Where Cu has a partly filled d or f shell, its levels are less sure, since r²SCAN misplaces such a shell.", "With the Fermi level at the valence-band top, the formation energy is 2.29 eV at a charge of +3. By these runs that charge is never stable, and in a larger cell the defect may not keep it.", "At a charge of +2, where it isn't stable, the last carriers may be the band's own, which only so small a cell holds near the defect.", "The chemical potentials rest on energies at 0 K in r²SCAN+rVV10, by our DFT code, of the elements, the host and any competing phases, each relaxed within its symmetry and searched for lower magnetic states in small cells. Those phases were picked from lists of known and predicted crystals by earlier calculations and learned potentials' estimates, so one may have been missed. Unmeasured cells that seem to be only the host with a little of the guest weren't counted."], "on HSE06": ["Our DFT code then relaxed the perfect cell and six of the defect's structures in HSE06, on the same lattice but without dispersion forces. The perfect cell's atoms moved by up to 0.01 Å, which gained 0.00 eV, and the defect's structures were given the same moves beforehand. The valence-band top and the gap of 1.42 eV are HSE06's by our DFT code for the crystal's own cell, whose atoms were relaxed likewise, but on a k-mesh and with its symmetry kept. That hardly changed the gap.", "At each structure's end our DFT code searched for a lower electronic state, with the net spin free. The atoms were held in that search, so it can miss a state that is lower only once they have moved. For the states that count it found none more than 0.03 eV lower.", "Last, this hybrid relaxed the defect straight from each supplied structure. At −1 that gave the state that counts, whose gain on relaxing is from there.", "With r²SCAN+rVV10, VASP also relaxed the states that are stable or nearly so in a larger supercell, of 96 atoms whose images lie 14.8 Å apart, and corrected them likewise. That changed their energies by −0.02 eV at +1, −0.02 eV at 0 and −0.04 eV at −1. In that cell they and the perfect crystal were last relaxed with four k-points in place of one, which by itself changed their energies by up to 0.09 eV. HSE06 wasn't run in that cell, and its energies at those charges are given the same changes. Any other charge takes the change of the nearest one that was repeated.", "As the Fermi level rises through the gap, the defect's charge goes from +1 to −1. (+1/−1) lies 1.26 eV above the valence-band top and 0.17 eV below the conduction-band bottom. It takes more than one electron at once, but there the charge 0 lies 0.00 eV higher, so near that a negative U isn't shown.", "Counting from the valence-band top, the study from r²SCAN+rVV10's energies, in the same gap, has (+1/−1) at 1.29 eV.", "At a charge of +1, it has 3 Al at 2.61 to 2.64 Å and 3 Sb at 2.62 Å. At a charge of −1, it has 1 As at 2.39 Å, 1 Al at 2.50 Å and 3 Sb at 2.66 Å, and one Al atom has moved 2.4 Å away from it.", "The defect's own relaxation in HSE06 gained 0.01 eV at +3, 0.01 eV at +2, 0.01 eV at +1, 0.00 eV at 0 and 0.02 eV at −1.", "The following capture's numbers are only for information, and aren't settled, since one of its two states isn't counted as stable. At a charge of −1 the defect can capture a hole from the valence-band top, which frees 1.25 eV. The atoms then rearrange, by 25.6 amu^½ Å in mass-weighted distance, and give 0.23 eV to phonons, so the emission peaks at 1.02 eV. Of that relaxation, 0.02 eV is the correction for the cell's size, mostly for the ions' polarisation beyond it. The motion and its forces are only those within the cell. An atom moves by 1.5 Å or more, even to the nearest copy of the final structure. Any error in HSE06's gap passes into these energies. So this capture's relaxation may include a step from one well to another, which one pair of parabolas doesn't describe, and no phonon energy, Huang–Rhys factor, barrier or width is given. This capture is at the level (0/−1), 1.25 eV above the valence-band top and 0.17 eV below the conduction-band bottom. That isn't among the levels above, since the state at a charge of 0 misses being stable by 0.00 eV where it comes nearest. In that state, with one unpaired electron, it has 4 Al at 2.72 to 2.79 Å and 6 Sb at 2.95 to 3.08 Å. The guest has a host atom's site at a charge of −1 but not at 0, so the zero-phonon line and any relaxation energy include that rearrangement, which a capture may not bring about.", "Where Cu has a partly filled d or f shell, its levels are less sure, since its starting structures and spins come mostly from semilocal functionals, and a hybrid too can misplace such a shell."], "on DD-RSH-CAM": ["Our DFT code then relaxed the perfect cell and six of the defect's structures in DD-RSH-CAM, on the same lattice but without dispersion forces. The perfect cell's atoms hardly moved. The valence-band top and the gap of 1.47 eV are DD-RSH-CAM's by our DFT code for the crystal's own cell, whose atoms were relaxed likewise, but on a k-mesh and with its symmetry kept. That hardly changed the gap. DD-RSH-CAM's share of exact exchange falls from 100% at short range to 10% at long range, which is the inverse of the crystal's electronic permittivity, and is half way between at 0.4 Å.", "At a charge of +1 the relaxation missed a lower structure, that of the next charge, so its levels aren't settled.", "At each structure's end our DFT code searched for a lower electronic state, with the net spin free. The atoms were held in that search, so it can miss a state that is lower only once they have moved. For the states that count it found none more than 0.03 eV lower.", "Last, this hybrid relaxed the defect straight from each supplied structure. At −1 that gave the state that counts, whose gain on relaxing is from there.", "With r²SCAN+rVV10, VASP also relaxed the states that are stable or nearly so in a larger supercell, of 96 atoms whose images lie 14.8 Å apart, and corrected them likewise. That changed their energies by −0.02 eV at +1, −0.02 eV at 0 and −0.04 eV at −1. In that cell they and the perfect crystal were last relaxed with four k-points in place of one, which by itself changed their energies by up to 0.09 eV. DD-RSH-CAM wasn't run in that cell, and its energies at those charges are given the same changes. Any other charge takes the change of the nearest one that was repeated.", "As the Fermi level rises through the gap, the defect's charge seems to go from +1 to 0, then −1. (+1/0) isn't settled, and came out 1.20 eV above the valence-band top and 0.27 eV below the conduction-band bottom. (0/−1) lies 1.39 eV above the valence-band top and 0.08 eV below the conduction-band bottom.", "Counting from the valence-band top, the study from r²SCAN+rVV10's energies, in HSE06's gap of 1.4 eV, has (+1/−1) at 1.29 eV. That puts (+1/−1) 0.13 eV below HSE06's conduction-band bottom.", "At a charge of +1, it has 3 Al at 2.62 to 2.65 Å and 3 Sb at 2.64 Å. At a charge of 0, with one unpaired electron, it has 4 Al at 2.74 to 2.81 Å and 6 Sb at 2.96 to 3.08 Å. At a charge of −1, it has 1 As at 2.41 Å, 1 Al at 2.54 Å and 3 Sb at 2.70 Å, and one Al atom has moved 2.4 Å away from it.", "In DD-RSH-CAM some of the charge is in a band at a charge of +3 and +2, so those are left out.", "The defect's own relaxation in DD-RSH-CAM gained 0.03 eV at +1, 0.02 eV at 0 and 0.05 eV at −1.", "The following capture's numbers are only for information, and aren't settled, since its level isn't. At a charge of 0 the defect can capture a hole from the valence-band top, which frees 1.20 eV. Its luminescence isn't settled, since with the atoms held the charge of +1 came out below its relaxed state, so these numbers are only for information. The relaxation is −0.05 eV within the cell, and −0.03 eV with the correction for its size, which would put the emission's peak at 1.23 eV.", "Where Cu has a partly filled d or f shell, its levels are less sure, since its starting structures and spins come mostly from semilocal functionals, and a hybrid too can misplace such a shell.", "The level (0/−1) lies so near the conduction-band bottom that the charge −1 may not be stable."]}, "run_times": ["HSE06 single point, with a search for lower states, in our DFT code (48 atoms): 250 s on 8 vCPUs (Intel Xeon).", "HSE06 relaxation, with a search for lower states, in our DFT code, 6 runs (48 to 49 atoms): 195 to 1,049 s each on 8 vCPUs (AMD EPYC, Intel Xeon).", "HSE06 band edges of the host in our DFT code, 2 runs (8 atoms): 8 to 31 s each on 16 vCPUs (AMD EPYC, Intel Xeon).", "HSE06 relaxation of the host's own cell in our DFT code (8 atoms): 12 s on 8 vCPUs (Intel Xeon).", "DD-RSH-CAM single point, with a search for lower states, in our DFT code, 2 runs (48 to 49 atoms): 206 to 455 s each on 8 vCPUs (Intel Xeon).", "DD-RSH-CAM relaxation, with a search for lower states, in our DFT code, 6 runs (48 to 49 atoms): 156 to 1,413 s each on 8 vCPUs (Intel Xeon).", "DD-RSH-CAM band edges of the host in our DFT code, 2 runs (8 atoms): 14 to 15 s each on 16 vCPUs (AMD EPYC).", "DD-RSH-CAM relaxation of the host's own cell in our DFT code (8 atoms): 22 s on 8 vCPUs (Intel Xeon).", "HSE06 relaxation, with a search for lower states, in our DFT code, 2 runs (49 atoms): 14 to 20 s each on one H100.", "HSE06 single point, with a search for lower states, in our DFT code (49 atoms): 13 s on one H100.", "DD-RSH-CAM relaxation, with a search for lower states, in our DFT code (49 atoms): 22 s on one H100.", "HSE06 single point of a reference in our DFT code (1 atoms): 14 s on 8 vCPUs (AMD EPYC).", "r²SCAN+rVV10 single point, with a search for lower states, in our DFT code, 3 runs (48 to 49 atoms): 48 to 88 s each on 8 vCPUs (AMD EPYC, AMD EPYC 9755, Intel Xeon).", "r²SCAN+rVV10 single point of a reference in our DFT code (1 atoms): 3 s on 8 vCPUs (AMD EPYC).", "G₀W₀ of the host in our DFT code (8 atoms): 25 s on 16 vCPUs (AMD EPYC).", "G₀W₀ of a doped supercell in our DFT code, 2 runs (49 atoms): 52 to 90 s each on 16 vCPUs (AMD EPYC, AMD EPYC 9755)."]}